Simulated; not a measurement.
{"material": "amorphous Hf₀.₉B₀.₁O₁.₄₂N₀.₃₅ on Si", "family": "amorphous insulators on silicon, germanium and other cubic channels", "design": {"channel": "Si", "host": "Hf", "guest": "B", "share": 0.1, "nitrogen": 0.2}, "what": "one cell of amorphous Hf₀.₉B₀.₁O₁.₄₂N₀.₃₅", "formula": "Hf35B4N14O55", "method": "Quenched from the melt with the learned potential PET-MAD, which also gave the vibrations, and relaxed with its cell in r²SCAN (our DFT code). The gap with vibrations is from one snapshot, so its difference from the gap at rest is noisy. A gap is at Γ. It passes over one filled level for every 20 anions, and up to as many empty ones that are spread over fewer than ten atoms. The optical permittivity is from r²SCAN in VASP.", "check_against_measurements": {"summary": "This method failed its check, against internal photoemission from one group on 12 channels and photoemission from seven groups on silicon. Between channels, a change in the insulator's conduction edge over the channel's valence edge was 0.68 eV off (root mean square), where 0.5 was allowed and predicting no change gives 0.70. A change of insulator was 0.69 eV off for electrons, against 0.64, and 0.87 for holes, against 0.92. Without silica, both were about twice as far off as predicting no change. Against internal photoemission, the conduction edges of insulators other than silica lay 0.5 eV too low on silicon, on average, and 0.5 eV too high on germanium. Barriers for holes were 0.7 eV too high on average, and Al₂O₃'s and HfO₂'s on silicon 0.9 to 2.3 eV too high. Nine of the alloy channels weren't compared, SiGe among them. The channel's gap, which the barrier for electrons subtracts, is unchecked, as are the density, the permittivity and the bonds.", "properties": {}}, "caveats": ["By our own rule, a cell is partly crystallised if its cations' strongest Bragg peak is over half a perfect crystal's. Glassy ones have 0.15 to 0.4 of it, and some lie between.", "The hybrid's gaps of these glasses can miss those of real films by about 2 eV either way. Silica's is 9.9 eV against a measured 8.9 (Afanas'ev and Stesmans, 2000)."], "quench_ps": 13.8, "partly_crystallised": false, "density_g_cm3": 8.835, "optical_permittivity_zz": 4.736, "gap_ev": {"r2scan": 3.424, "hse06": 4.275, "dielectric_dependent_pbe0": 4.71, "dielectric_dependent_pbe0_with_vibrations": 4.617}, "cations": {"B": {"anions_around": 3.0, "median_bond_angstrom": 1.383}, "Hf": {"anions_around": 6.343, "median_bond_angstrom": 2.139}}, "largest_force_left_ev_angstrom": 0.018, "structure_from_learned_potential": {"lattice_angstrom": [[11.148, 0.0, 0.0], [0.0, 11.148, 0.0], [0.0, 0.0, 11.148]], "sites_fractional": [["Hf", 0.2123, 0.1432, 0.9997], ["O", 0.6089, 0.6873, 0.0937], ["O", 0.1263, 0.5397, 0.4294], ["Hf", 0.157, 0.3954, 0.9127], ["Hf", 0.3757, 0.3838, 0.1128], ["O", 0.0506, 0.5494, 0.8494], ["O", 0.6599, 0.1199, 0.6632], ["Hf", 0.1837, 0.6976, 0.5222], ["O", 0.9968, 0.0441, 0.674], ["O", 0.3744, 0.9741, 0.3246], ["N", 0.3634, 0.649, 0.5447], ["O", 0.4191, 0.231, 0.6889], ["O", 0.4183, 0.5197, 0.7537], ["N", 0.5362, 0.7332, 0.6596], ["Hf", 0.7428, 0.0018, 0.1728], ["B", 0.0929, 0.6505, 0.7933], ["Hf", 0.531, 0.336, 0.3741], ["O", 0.2094, 0.0799, 0.6481], ["Hf", 0.4099, 0.9113, 0.9851], ["Hf", 0.4668, 0.3648, 0.8258], ["O", 0.9401, 0.669, 0.0415], ["Hf", 0.1188, 0.9314, 0.7551], ["Hf", 0.6559, 0.0563, 0.9106], ["Hf", 0.4216, 0.645, 0.0327], ["O", 0.4396, 0.5466, 0.1859], ["O", 0.4349, 0.3848, 0.5384], ["O", 0.0847, 0.3437, 0.2652], ["Hf", 0.2024, 0.361, 0.3938], ["N", 0.5708, 0.9868, 0.0746], ["O", 0.053, 0.7632, 0.8257], ["O", 0.6218, 0.3888, 0.2245], ["O", 0.4882, 0.2374, 0.1284], ["Hf", 0.2863, 0.0755, 0.4537], ["Hf", 0.8823, 0.7994, 0.9258], ["O", 0.8558, 0.4204, 0.3812], ["Hf", 0.6695, 0.3228, 0.0471], ["O", 0.2941, 0.5125, 0.99], ["N", 0.4352, 0.9987, 0.5535], ["N", 0.7586, 0.6828, 0.2481], ["Hf", 0.7336, 0.2867, 0.7418], ["B", 0.7127, 0.7395, 0.1364], ["N", 0.3482, 0.7837, 0.1166], ["B", 0.3776, 0.2917, 0.5911], ["Hf", 0.9454, 0.1246, 0.9606], ["Hf", 0.0828, 0.2282, 0.67], ["Hf", 0.6065, 0.0757, 0.4882], ["O", 0.1808, 0.6427, 0.7071], ["Hf", 0.9209, 0.4067, 0.222], ["N", 0.8027, 0.659, 0.8372], ["O", 0.7201, 0.6388, 0.553], ["Hf", 0.5306, 0.5505, 0.5899], ["Hf", 0.9407, 0.7509, 0.2119], ["Hf", 0.8192, 0.0204, 0.6684], ["O", 0.84, 0.844, 0.5963], ["Hf", 0.9717, 0.9162, 0.4686], ["O", 0.9778, 0.9591, 0.896], ["O", 0.6322, 0.0502, 0.3018], ["O", 0.2733, 0.2555, 0.5353], ["O", 0.2194, 0.3033, 0.0862], ["O", 0.8928, 0.2164, 0.2757], ["N", 0.8382, 0.066, 0.492], ["O", 0.356, 0.3799, 0.3021], ["O", 0.0527, 0.2548, 0.483], ["O", 0.6012, 0.2337, 0.8829], ["N", 0.7857, 0.8389, 0.0869], ["O", 0.236, 0.1864, 0.3192], ["N", 0.0843, 0.2047, 0.8727], ["O", 0.4955, 0.0098, 0.8459], ["O", 0.4615, 0.1681, 0.3951], ["O", 0.8881, 0.2832, 0.6474], ["Hf", 0.7161, 0.7464, 0.7035], ["N", 0.4404, 0.7576, 0.8946], ["O", 0.5264, 0.4309, 0.9888], ["Hf", 0.2485, 0.8726, 0.2296], ["O", 0.671, 0.2563, 0.4627], ["O", 0.5773, 0.5045, 0.4196], ["O", 0.7388, 0.9064, 0.8125], ["O", 0.11, 0.0086, 0.3858], ["O", 0.0836, 0.8454, 0.1756], ["O", 0.5593, 0.7269, 0.3651], ["O", 0.7912, 0.456, 0.0985], ["O", 0.6347, 0.8943, 0.4922], ["O", 0.2695, 0.8011, 0.4004], ["O", 0.0085, 0.4063, 0.0223], ["O", 0.8541, 0.893, 0.3182], ["O", 0.1596, 0.3718, 0.7292], ["Hf", 0.8599, 0.2537, 0.4592], ["Hf", 0.0638, 0.1537, 0.2692], ["O", 0.0956, 0.8481, 0.591], ["N", 0.766, 0.1436, 0.0568], ["O", 0.2583, 0.9983, 0.8833], ["N", 0.0618, 0.0991, 0.1008], ["Hf", 0.3753, 0.0371, 0.7173], ["O", 0.7833, 0.3729, 0.892], ["Hf", 0.3695, 0.6998, 0.7393], ["Hf", 0.4524, 0.8095, 0.4893], ["Hf", 0.8857, 0.5204, 0.9446], ["B", 0.0383, 0.6075, 0.3664], ["N", 0.0043, 0.7249, 0.4045], ["O", 0.614, 0.4118, 0.6997], ["O", 0.004, 0.5725, 0.2522], ["O", 0.2944, 0.8655, 0.7064], ["Hf", 0.4727, 0.0785, 0.2095], ["O", 0.3301, 0.2825, 0.9046], ["O", 0.8127, 0.1302, 0.8246], ["Hf", 0.6031, 0.5747, 0.2534], ["Hf", 0.7358, 0.7617, 0.4215], ["O", 0.3169, 0.0286, 0.1115]]}, "structure_after_r2scan": {"lattice_angstrom": [[11.018, 0.061, 0.001], [0.061, 11.203, 0.032], [0.001, 0.032, 11.218]], "sites_fractional": [["Hf", 0.2155, 0.1463, 0.9988], ["O", 0.6087, 0.6855, 0.0942], ["O", 0.1264, 0.5389, 0.4303], ["Hf", 0.1566, 0.3968, 0.9127], ["Hf", 0.3773, 0.3851, 0.1159], ["O", 0.0491, 0.5504, 0.8491], ["O", 0.6602, 0.1179, 0.6617], ["Hf", 0.1826, 0.6961, 0.5223], ["O", 0.9977, 0.0493, 0.6851], ["O", 0.3773, 0.9705, 0.3274], ["N", 0.3637, 0.6498, 0.5451], ["O", 0.4193, 0.2325, 0.689], ["O", 0.4208, 0.5227, 0.7544], ["N", 0.5363, 0.7341, 0.6559], ["Hf", 0.7422, 0.0, 0.1721], ["B", 0.0919, 0.6502, 0.7921], ["Hf", 0.5301, 0.3363, 0.3791], ["O", 0.2102, 0.0808, 0.646], ["Hf", 0.409, 0.9113, 0.985], ["Hf", 0.4661, 0.3667, 0.8255], ["O", 0.9395, 0.6673, 0.0414], ["Hf", 0.1197, 0.9295, 0.7546], ["Hf", 0.6558, 0.0558, 0.9112], ["Hf", 0.4215, 0.645, 0.0332], ["O", 0.4402, 0.5478, 0.1866], ["O", 0.4327, 0.388, 0.54], ["O", 0.0874, 0.3435, 0.2641], ["Hf", 0.2009, 0.362, 0.3953], ["N", 0.5704, 0.9865, 0.0762], ["O", 0.0527, 0.7629, 0.8243], ["O", 0.6145, 0.3816, 0.2245], ["O", 0.4845, 0.2334, 0.1211], ["Hf", 0.286, 0.0756, 0.4545], ["Hf", 0.8821, 0.7995, 0.927], ["O", 0.8533, 0.4208, 0.3789], ["Hf", 0.6684, 0.3201, 0.0472], ["O", 0.2944, 0.5114, 0.9911], ["N", 0.4355, 0.9989, 0.5543], ["N", 0.7585, 0.6829, 0.2485], ["Hf", 0.7342, 0.2852, 0.7436], ["B", 0.7124, 0.739, 0.1373], ["N", 0.3455, 0.7846, 0.1135], ["B", 0.3773, 0.2932, 0.5918], ["Hf", 0.9463, 0.1237, 0.9602], ["Hf", 0.0832, 0.2295, 0.6718], ["Hf", 0.6076, 0.074, 0.4864], ["O", 0.1801, 0.6427, 0.7058], ["Hf", 0.9218, 0.4078, 0.2204], ["N", 0.8029, 0.6607, 0.8378], ["O", 0.7226, 0.639, 0.556], ["Hf", 0.5335, 0.5516, 0.5888], ["Hf", 0.9408, 0.7486, 0.2105], ["Hf", 0.8209, 0.0207, 0.6692], ["O", 0.8395, 0.8461, 0.5957], ["Hf", 0.9697, 0.9167, 0.464], ["O", 0.9797, 0.9575, 0.9009], ["O", 0.6336, 0.0547, 0.2998], ["O", 0.275, 0.2551, 0.5335], ["O", 0.2218, 0.304, 0.0851], ["O", 0.8935, 0.2187, 0.2761], ["N", 0.8425, 0.0655, 0.4921], ["O", 0.3555, 0.3797, 0.3027], ["O", 0.0541, 0.2576, 0.4829], ["O", 0.6002, 0.2325, 0.8822], ["N", 0.7853, 0.8372, 0.0875], ["O", 0.2393, 0.1852, 0.3183], ["N", 0.0839, 0.2098, 0.8746], ["O", 0.4967, 0.0075, 0.8465], ["O", 0.4616, 0.1677, 0.3955], ["O", 0.888, 0.2818, 0.6469], ["Hf", 0.7178, 0.7487, 0.7036], ["N", 0.4427, 0.7578, 0.8957], ["O", 0.5268, 0.4295, 0.9886], ["Hf", 0.2485, 0.8745, 0.2288], ["O", 0.6718, 0.2546, 0.4645], ["O", 0.581, 0.5024, 0.4192], ["O", 0.7407, 0.9057, 0.813], ["O", 0.1096, 0.0106, 0.3852], ["O", 0.0814, 0.8473, 0.1778], ["O", 0.5593, 0.7212, 0.3662], ["O", 0.7845, 0.4579, 0.1011], ["O", 0.6335, 0.8936, 0.4837], ["O", 0.2669, 0.798, 0.3977], ["O", 0.0066, 0.4088, 0.0254], ["O", 0.8519, 0.8926, 0.3168], ["O", 0.159, 0.3726, 0.7295], ["Hf", 0.8605, 0.2561, 0.4582], ["Hf", 0.0662, 0.1549, 0.2667], ["O", 0.0951, 0.8508, 0.5891], ["N", 0.7671, 0.1419, 0.0562], ["O", 0.2587, 0.0009, 0.8823], ["N", 0.0645, 0.1014, 0.0998], ["Hf", 0.3774, 0.0393, 0.7172], ["O", 0.7834, 0.372, 0.8931], ["Hf", 0.3719, 0.7022, 0.7411], ["Hf", 0.4506, 0.81, 0.4839], ["Hf", 0.882, 0.5216, 0.9459], ["B", 0.0358, 0.6063, 0.3679], ["N", 0.9977, 0.7219, 0.4056], ["O", 0.6148, 0.4104, 0.6981], ["O", 0.0035, 0.571, 0.2538], ["O", 0.2952, 0.8671, 0.709], ["Hf", 0.4706, 0.0795, 0.2105], ["O", 0.328, 0.2836, 0.9002], ["O", 0.8117, 0.1289, 0.8253], ["Hf", 0.6069, 0.569, 0.2519], ["Hf", 0.7365, 0.758, 0.4209], ["O", 0.316, 0.0261, 0.1132]]}, "run_times": ["r²SCAN and HSE06 on the channel's crystal in our DFT code (8 atoms): 26 s on 16 vCPUs (Intel Xeon).", "melt, quench and vibrations of the glass with PET-MAD, 6 runs (108 atoms): 950 to 2,471 s each on 4 vCPUs (AMD EPYC, Intel Xeon).", "r²SCAN relaxation of the glass in our DFT code, 6 runs (108 atoms): 266 to 826 s each on 16 vCPUs (AMD EPYC, Intel Xeon).", "levels of the glass in our DFT code, once with HSE06 and twice with dielectric-dependent PBE0, 6 runs (108 atoms): 494 to 884 s each on 16 vCPUs (AMD EPYC, Intel Xeon).", "melt and quench of the insulator on the channel with PET-MAD, 10 runs (219 atoms): 576 to 1,188 s each on 16 vCPUs (AMD EPYC, Intel Xeon).", "r²SCAN relaxation of the stack in our DFT code, 10 runs (219 atoms): 165 to 407 s each on 16 vCPUs (AMD EPYC, Intel Xeon)."]}